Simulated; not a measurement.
{"series": "an adatom's exchange into the top layer, as the strain changes (dopant: In; crystal: Si; face: (001)-2×1; cover: none)", "what_changes": "the strain", "about": "These values are gathered from the members' own records, and the series may have further members that aren't given here. A pair of members is compared in the methods that have both. The methods disagree on it if two put it in opposite orders, each by more than any stated margin, and it's otherwise too close to tell if one is within that margin. Signs are counted likewise. A percentage is null where the mean size is within the margin. Agreement between methods doesn't show that they're right.", "quantities": [{"quantity": "the barrier from the lowest earlier minimum on the surface to the saddle, in eV", "methods_and_checks": ["Plane-wave PAW DFT on slabs in the DFT code, with no zero-point terms. A learned potential proposed the structures, r²SCAN+rVV10 converged them, and any other method is a single point on those. This sort of step hasn't been checked against measurements. Where 17 of our saddles' energies from the gas were set against experiments, mostly for small molecules on silicon and metals, r²SCAN+rVV10 was off by 0.38 eV on average (70% of their mean size), and too low in 16. On the same structures the error was 0.30 eV (55%) in rev-vdW-DF2, 0.28 eV (51%) in RPBE. RPBE has no dispersion term, so can put a state that dispersion binds, as it does a large adsorbed molecule, far too high. The methods' agreement is therefore also counted without it."], "members": [{"member": "strained by −3.0% in its plane", "note": "Its own record lists a doubt. ", "r²SCAN+rVV10": 1.82, "HSE06-D3(BJ)": 1.9, "rev-vdW-DF2": 1.52, "RPBE": 1.56}, {"member": "strained by −1.5% in its plane", "note": "Its own record lists a doubt. ", "r²SCAN+rVV10": 1.76, "HSE06-D3(BJ)": 1.98, "rev-vdW-DF2": 1.68, "RPBE": 1.69}, {"member": "none", "note": "No path was found."}, {"member": "strained by +1.5% in its plane", "note": "No path was found."}, {"member": "strained by +3.0% in its plane", "note": "Its own record lists a doubt. In one of its states a bare dimer is flat, and the methods disagree on what that costs. The program warned of one of its states in HSE06-D3(BJ) and rev-vdW-DF2.", "r²SCAN+rVV10": 1.61, "HSE06-D3(BJ)": 1.65, "rev-vdW-DF2": 1.76, "RPBE": 1.94}], "agreement": {"margin": 0.03, "all methods but RPBE": {"on_each_member's_sign": {"agree": 3, "disagree": 0}, "on_each_pair's_order": {"agree": 0, "disagree": 3}}, "all methods": {"on_each_member's_sign": {"agree": 3, "disagree": 0}, "on_each_pair's_order": {"agree": 0, "disagree": 3}}, "HSE06-D3(BJ) against r²SCAN+rVV10": {"on_each_member's_sign": {"agree": 3, "disagree": 0}, "on_each_pair's_order": {"agree": 2, "disagree": 1}, "mean_difference": 0.113, "mean_absolute_difference_as_percent_of_the_mean_size": 6.6, "mean_absolute_difference_in_changes_between_members_as_percent_of_their_mean_size": 85.7}, "rev-vdW-DF2 against r²SCAN+rVV10": {"on_each_member's_sign": {"agree": 3, "disagree": 0}, "on_each_pair's_order": {"agree": 0, "disagree": 3}, "mean_difference": -0.0767, "mean_absolute_difference_as_percent_of_the_mean_size": 10.2, "mean_absolute_difference_in_changes_between_members_as_percent_of_their_mean_size": 214.3}, "RPBE against r²SCAN+rVV10": {"on_each_member's_sign": {"agree": 3, "disagree": 0}, "on_each_pair's_order": {"agree": 0, "disagree": 3}, "mean_difference": 0.0, "mean_absolute_difference_as_percent_of_the_mean_size": 12.7, "mean_absolute_difference_in_changes_between_members_as_percent_of_their_mean_size": 281.0}}}, {"quantity": "the largest rise on the whole way from the reactants to the products, any desorption included, in eV", "methods_and_checks": ["Plane-wave PAW DFT on slabs in the DFT code, with no zero-point terms. A learned potential proposed the structures, r²SCAN+rVV10 converged them, and any other method is a single point on those. This sort of step hasn't been checked against measurements. Where 17 of our saddles' energies from the gas were set against experiments, mostly for small molecules on silicon and metals, r²SCAN+rVV10 was off by 0.38 eV on average (70% of their mean size), and too low in 16. On the same structures the error was 0.30 eV (55%) in rev-vdW-DF2, 0.28 eV (51%) in RPBE. RPBE has no dispersion term, so can put a state that dispersion binds, as it does a large adsorbed molecule, far too high. The methods' agreement is therefore also counted without it."], "members": [{"member": "strained by −3.0% in its plane", "note": "Its own record lists a doubt. ", "r²SCAN+rVV10": 1.82, "HSE06-D3(BJ)": 1.9, "rev-vdW-DF2": 1.52, "RPBE": 1.56}, {"member": "strained by −1.5% in its plane", "note": "Its own record lists a doubt. ", "r²SCAN+rVV10": 1.76, "HSE06-D3(BJ)": 1.98, "rev-vdW-DF2": 1.68, "RPBE": 1.69}, {"member": "none", "note": "No path was found."}, {"member": "strained by +1.5% in its plane", "note": "No path was found."}, {"member": "strained by +3.0% in its plane", "note": "Its own record lists a doubt. In one of its states a bare dimer is flat, and the methods disagree on what that costs. The program warned of one of its states in HSE06-D3(BJ) and rev-vdW-DF2.", "r²SCAN+rVV10": 1.61, "HSE06-D3(BJ)": 1.65, "rev-vdW-DF2": 1.76, "RPBE": 1.94}], "agreement": {"margin": 0.03, "all methods but RPBE": {"on_each_member's_sign": {"agree": 3, "disagree": 0}, "on_each_pair's_order": {"agree": 0, "disagree": 3}}, "all methods": {"on_each_member's_sign": {"agree": 3, "disagree": 0}, "on_each_pair's_order": {"agree": 0, "disagree": 3}}, "HSE06-D3(BJ) against r²SCAN+rVV10": {"on_each_member's_sign": {"agree": 3, "disagree": 0}, "on_each_pair's_order": {"agree": 2, "disagree": 1}, "mean_difference": 0.113, "mean_absolute_difference_as_percent_of_the_mean_size": 6.6, "mean_absolute_difference_in_changes_between_members_as_percent_of_their_mean_size": 85.7}, "rev-vdW-DF2 against r²SCAN+rVV10": {"on_each_member's_sign": {"agree": 3, "disagree": 0}, "on_each_pair's_order": {"agree": 0, "disagree": 3}, "mean_difference": -0.0767, "mean_absolute_difference_as_percent_of_the_mean_size": 10.2, "mean_absolute_difference_in_changes_between_members_as_percent_of_their_mean_size": 214.3}, "RPBE against r²SCAN+rVV10": {"on_each_member's_sign": {"agree": 3, "disagree": 0}, "on_each_pair's_order": {"agree": 0, "disagree": 3}, "mean_difference": 0.0, "mean_absolute_difference_as_percent_of_the_mean_size": 12.7, "mean_absolute_difference_in_changes_between_members_as_percent_of_their_mean_size": 281.0}}}, {"quantity": "the reaction energy, in eV", "methods_and_checks": ["Plane-wave PAW DFT on slabs in the DFT code, with no zero-point terms. A learned potential proposed the structures, r²SCAN+rVV10 converged them, and any other method is a single point on those. This sort of step hasn't been checked against measurements. Where 17 of our saddles' energies from the gas were set against experiments, mostly for small molecules on silicon and metals, r²SCAN+rVV10 was off by 0.38 eV on average (70% of their mean size), and too low in 16. On the same structures the error was 0.30 eV (55%) in rev-vdW-DF2, 0.28 eV (51%) in RPBE. RPBE has no dispersion term, so can put a state that dispersion binds, as it does a large adsorbed molecule, far too high. The methods' agreement is therefore also counted without it."], "members": [{"member": "strained by −3.0% in its plane", "note": "Its own record lists a doubt. ", "r²SCAN+rVV10": 0.83, "HSE06-D3(BJ)": 0.97, "rev-vdW-DF2": 0.96, "RPBE": 1.03}, {"member": "strained by −1.5% in its plane", "note": "Its own record lists a doubt. ", "r²SCAN+rVV10": 0.63, "HSE06-D3(BJ)": 0.75, "rev-vdW-DF2": 0.72, "RPBE": 0.78}, {"member": "none", "note": "Its own record lists a doubt. ", "r²SCAN+rVV10": 0.5, "HSE06-D3(BJ)": 0.59, "rev-vdW-DF2": 0.85, "RPBE": 0.96}, {"member": "strained by +1.5% in its plane", "note": "Its own record lists a doubt. ", "r²SCAN+rVV10": 0.29, "HSE06-D3(BJ)": 0.4, "rev-vdW-DF2": 0.65, "RPBE": 0.71}, {"member": "strained by +3.0% in its plane", "note": "Its own record lists a doubt. In one of its states a bare dimer is flat, and the methods disagree on what that costs. The program warned of one of its states in HSE06-D3(BJ) and rev-vdW-DF2.", "r²SCAN+rVV10": 0.31, "HSE06-D3(BJ)": 0.43, "rev-vdW-DF2": 0.63, "RPBE": 0.67}], "agreement": {"margin": 0.03, "all methods but RPBE": {"on_each_member's_sign": {"agree": 5, "disagree": 0}, "on_each_pair's_order": {"agree": 8, "disagree": 1, "too_close_to_tell": 1}}, "all methods": {"on_each_member's_sign": {"agree": 5, "disagree": 0}, "on_each_pair's_order": {"agree": 8, "disagree": 1, "too_close_to_tell": 1}}, "HSE06-D3(BJ) against r²SCAN+rVV10": {"on_each_member's_sign": {"agree": 5, "disagree": 0}, "on_each_pair's_order": {"agree": 9, "disagree": 0, "too_close_to_tell": 1}, "mean_difference": 0.116, "mean_absolute_difference_as_percent_of_the_mean_size": 22.7, "mean_absolute_difference_in_changes_between_members_as_percent_of_their_mean_size": 7.9}, "rev-vdW-DF2 against r²SCAN+rVV10": {"on_each_member's_sign": {"agree": 5, "disagree": 0}, "on_each_pair's_order": {"agree": 8, "disagree": 1, "too_close_to_tell": 1}, "mean_difference": 0.25, "mean_absolute_difference_as_percent_of_the_mean_size": 48.8, "mean_absolute_difference_in_changes_between_members_as_percent_of_their_mean_size": 54.3}, "RPBE against r²SCAN+rVV10": {"on_each_member's_sign": {"agree": 5, "disagree": 0}, "on_each_pair's_order": {"agree": 8, "disagree": 1, "too_close_to_tell": 1}, "mean_difference": 0.318, "mean_absolute_difference_as_percent_of_the_mean_size": 62.1, "mean_absolute_difference_in_changes_between_members_as_percent_of_their_mean_size": 60.0}}}]}